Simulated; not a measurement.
{"formula": "Ca3AgSn", "space_group": "Cmcm", "property": "relaxed structure and formation energy", "method": {"name": "r²SCAN", "program": "dft", "known_error": "On alloys and other crystals with few anions or none in our tests, it missed measured formation enthalpies by 0.05 eV per atom and volumes by 1.5% on average. Its competing phases and elements may have used any of our builds. Put on one zero, their energies agreed within 0.13 meV per atom in nine of ten, but about one magnetic run in fifty ended in another state."}, "notes": ["A learned potential took the relaxation's first steps, and DFT finished it. No distortion of lower symmetry was looked for, except any that an order of spins or orbitals brings, so the crystal may be unstable against one.", "The values with spin–orbit coupling rest on a further run, with no atom moved. All the others leave it out.", "The hull is built from a list of measured and predicted phases of these elements, in the same method. Most of those were relaxed by a learned potential and then loosely by DFT, which in a few left the potential's cell as it was.", "In our tests the cohesive energies of 22 transition metals missed by 0.4 eV per atom on average, and a compound carries its elements' errors in proportion.", "The states at the Fermi level are averaged over about 0.1 eV.", "A label such as Ca1 counts that element's sites, in the structure's order.", "The formation energy is relative to fcc Ca, fcc Ag and grey Sn.", "Our list of phases has no other structure of this formula, so none was compared.", "r²SCAN puts grey tin, the reference for Sn, about 0.1 eV per atom too far below white tin, the metal (against the real difference in Mehl et al., arXiv:2010.07168). So a metal's formation energy can be about 0.1 eV too high for each Sn atom, as our fit to measured intermetallics also finds, with a wide scatter. That changes its energy above the hull only where elemental Sn is a competing phase."], "values": {"formation_energy_eV_per_atom": -0.469, "energy_above_hull_meV_per_atom": 113, "cohesive_energy_eV_per_atom": 2.95, "band_gap_eV": 0.0, "states_at_fermi_level_per_eV_per_atom": 0.39, "unenhanced_sommerfeld_coefficient_mJ_per_K2_per_mol_of_atoms": 0.91, "density_g_per_cm3": 3.84, "volume_Å3_per_atom": 29.96, "magnetic_order": "none", "formation_energy_with_spin_orbit_eV_per_atom": -0.47, "band_gap_with_spin_orbit_eV": 0.0, "states_at_fermi_level_with_spin_orbit_per_eV_per_atom": 0.39, "dimensions_of_bonding": 3, "is_polar": false, "nearest_neighbours_Å": {"Ca–Ag": 3.18, "Ca–Sn": 3.22}, "neighbours": {"Ca1": "2 Ag at 3.18 Å, 2 Sn at 3.22 Å and 9 Ca at 3.60 to 4.11 Å", "Ca2": "4 Sn at 3.26 Å, 4 Ag at 3.31 Å and 6 Ca (1 at 3.60, 1 at 3.61 and 4 at 3.81 Å)", "Ca3": "2 Ag at 3.18 Å, 2 Sn at 3.22 Å and 9 Ca (1 at 3.61, 4 at 3.81 and 4 at 4.10 Å)", "Ag": "8 Ca (4 at 3.18 and 4 at 3.31 Å)", "Sn": "8 Ca (4 at 3.22 and 4 at 3.26 Å) [cube]"}, "shortest_distances_of_other_pairs_Å": {"Ag–Sn": 3.76}, "lowest_mixture_of_other_formulas": [{"formula": "Ca2Sn", "space_group": "Pnma", "share_of_atoms": 0.6, "formation_energy_eV_per_atom": -0.766, "structure_is_from": "the Materials Project"}, {"formula": "CaAg", "space_group": "Cmcm", "share_of_atoms": 0.4, "formation_energy_eV_per_atom": -0.306, "structure_is_from": "the Materials Project"}], "energy_above_that_mixture_meV_per_atom": 113}, "structure": {"cell": {"a": 5.389, "b": 20.609, "c": 5.395}, "sites": [["Ca", "4c", 0, 0.0751, 0.25], ["Ca", "4c", 0, 0.2499, 0.25], ["Ca", "4c", 0, 0.425, 0.25], ["Ag", "4c", 0, 0.6568, 0.25], ["Sn", "4c", 0, 0.8393, 0.25]], "relaxed_in": "r²SCAN", "before_relaxation": {"source": "a calculated one from the Alexandria database", "space_group": "Cmcm", "cell": {"a": 5.431, "b": 20.314, "c": 5.433}, "sites": [["Ca", "4c", 0, 0.0722, 0.25], ["Ca", "4c", 0, 0.2497, 0.25], ["Ca", "4c", 0, 0.4275, 0.25], ["Ag", "4c", 0, 0.6554, 0.25], ["Sn", "4c", 0, 0.8417, 0.25]]}}, "notes_on_the_results": {"notes": ["No lower state came from starting with parallel or opposed spins."]}, "run_times": {"relaxation_and_ground_state": ["The learned potential PET-MAD, first guess at the structure, which DFT may not use (10 atoms): 11 s on 4 vCPUs (Intel Xeon).", "r²SCAN single point, 8 runs (10 atoms): from 14 s (160 k-points, light settings) to 43 s (160 k-points, spin-polarised, light settings) on 4 vCPUs (AMD EPYC), summing to 3.8 min.", "r²SCAN single point, 2 runs (20 atoms, spin-polarised, light settings): 29 s (80 k-points) and 1.8 min (96 k-points) on 16 vCPUs.", "r²SCAN relaxation, 2 runs (10 atoms): 14 s (320 k-points, 4 steps) and 18 s (189 k-points, 7 steps) on 16 vCPUs (AMD EPYC).", "r²SCAN single point with band energies (10 atoms, 200 k-points, bands at 147 k-points): 15 s on 16 vCPUs (AMD EPYC).", "r²SCAN single point with density of states (10 atoms, 72 k-points, 576-point k-mesh for the density of states): 14 s on 16 vCPUs (AMD EPYC).", "r²SCAN+SOC single point with density of states (10 atoms, 72 k-points, 576-point k-mesh for the density of states): 35 s on 16 vCPUs (AMD EPYC).", "Together these used 77 vCPU-minutes."]}}